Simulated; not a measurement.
{"formula": "Ru2SnSi", "space_group": "P4/mmm", "property": "Mössbauer parameters", "of": {"nucleus": "99Ru"}, "method": {"name": "r²SCAN", "program": "dft", "known_error": "In our tests its isomer shifts missed 11 measured ones by 0.06 mm/s on average, of a range of 1.9."}, "notes": ["The parameters are for atoms at rest. Velocities are for the γ ray of 89.4 keV. The coupling is eQVzz, for the excited level's tabulated quadrupole moment Q of +231 mb (Stone, IAEA, INDC(NDS)-0833, 2021).", "The isomer shift is against Ru metal, from the density at the nucleus by a straight line that is fitted to the measured shifts of 11 sites. Four of those are complex ions, which we calculated in salts of our own choice. We haven't compared this nucleus's calculated couplings with measured ones.", "Spin–orbit coupling is left out, which can move the gradients at and beside Sn. In our tests it moved some heavy elements' by next to nothing, and Bi's in Bi₂Se₃ by over half."], "values": {"sites": {"Ru": {"isomer_shift_mm_per_s": -0.58, "quadrupole_coupling_mm_per_s": 0.16, "Vzz_1e21_V_per_m2": 2.03, "asymmetry": 0, "Vzz_axis": "along c (towards a neighbouring Ru)"}}}, "structure": {"cell": {"a": 3.003, "c": 6.414}, "sites": [["Ru", "2g", 0, 0, 0.2824], ["Sn", "1c", 0.5, 0.5, 0], ["Si", "1d", 0.5, 0.5, 0.5]], "relaxed_in": "r²SCAN", "starting_structure": "a calculated one from the Alexandria database"}, "ground_state": {"method": "r²SCAN", "program": "dft", "energy_above_hull_meV_per_atom": 102, "magnetic_order": "none"}, "notes_on_the_results": {"notes": ["By Löwdin's projections, Ru's d orbitals hold 7.61 electrons, and dxy + dx²−y² − (dxz + dyz)/2 − dz² is −0.01, with z along the axis of Vzz. These counts move charge from anions to cations, so they compare only between sites with like neighbours, and to about 0.03 electron. A positive imbalance makes Vzz more positive, but uneven p orbitals, which aren't counted, often outweigh it."]}, "run_times": {"this_property": ["r²SCAN single point with electric field gradients (4 atoms, 17,496 k-points): 16 s on 16 vCPUs (Intel Xeon).", "r²SCAN single point with electric field gradients (4 atoms, 6,498 k-points): 27 s on 4 vCPUs (Intel Xeon).", "r²SCAN single point (4 atoms, 3,584 k-points): 24 s on 4 vCPUs (Intel Xeon).", "Together these used 7.7 vCPU-minutes."]}}